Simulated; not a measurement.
{"formula": "MgGaO(BO3)", "space_group": "Pnma", "property": "surface energy and band edges", "of": {"face": "(0 0 1)", "termination": "half a plane of O, with Ga at 0.63 Å beneath it as cut"}, "method": {"name": "r²SCAN on a slab, with HSE06 for the band edges that are marked so", "program": "dft", "known_error": "In our tests on ten faces, ionisation energies were on average 0.4 eV off in HSE06 and 0.8 in r²SCAN, and up to 1.1 and 1.7 too low (MgO), and seven faces' affinities 0.3 and 0.4 eV off on average, and up to 0.9 and 1.2; the surface energy is untested."}, "notes": ["The band edges are the crystal's own, and leave out the face's states in the gap.", "The cut leaves half of one plane on each side, and a face that ends in a whole plane can have very different values.", "The cut breaks 14.2 Ga–O (1.97 to 2.10 Å), 3.5 B–O (1.40 Å) and 3.5 Mg–O (2.16 Å) bonds per nm², for the two new faces together.", "The slab is bare and stoichiometric. A learned potential (PET-OMat) chose its cut and starting positions, from which r²SCAN relaxed it, with its middle held. A reconstruction may have been missed.", "The remaining notes are on the crystal's structure and ground state.", "The gap in r²SCAN is typically 20 to 30% too narrow, by our tests."], "caution": "Some of these results are doubtful; see the notes after them.", "structure": {"cell": {"a": 9.219, "b": 3.061, "c": 9.305}, "sites": [["Mg", "4c", 0.1035, 0.25, 0.1851], ["Ga", "4c", 0.1155, 0.25, 0.5677], ["B", "4c", 0.1657, 0.25, 0.8703], ["O", "4c", 0.008, 0.25, 0.3849], ["O", "4c", 0.0214, 0.25, 0.8706], ["O", "4c", 0.244, 0.25, -0.0002], ["O", "4c", 0.2419, 0.25, 0.7401]], "relaxed_in": "r²SCAN", "starting_structure": "a calculated one from the Materials Project", "slab": {"atoms": 168, "thickness_A": 27.9, "surface_cell": {"a": 6.12, "b": 9.22, "gamma": 90.0}}}, "values": {"surface_energy_J_per_m2": 1.14, "ionisation_energy_eV": 7.96, "electron_affinity_eV": 3.83, "ionisation_energy_hse06_eV": 8.8, "electron_affinity_hse06_eV": 3.51, "gap_at_face_eV": 3.98, "filled_surface_states_above_valence_top_eV": 0.15, "tensile_surface_stress_averaged_over_directions_N_per_m": 0.8, "outer_atoms_move_out_from_slab_middle_A": {"O": {"least": -0.73, "greatest": -0.02}}}, "ground_state": {"method": "r²SCAN", "program": "dft", "energy_above_hull_meV_per_atom": 0, "magnetic_order": "none"}, "notes_on_the_results": {"notes": ["Relaxing forms new B–O bonds of 1.40 Å in place of severed ones.", "It moves O atoms by up to 1.7 Å, so the values are of a face that has rearranged, and may no longer end as it was cut."]}, "run_times": {"this_property": ["The learned potential PET-OMat, first guess at the structure, which DFT may not use (28 atoms): 13 s on 4 vCPUs (AMD EPYC).", "The learned potential PET-OMat, screening and relaxations of candidate slabs, 4 runs: from 4.1 min (at most 128 atoms, 1 face) to 19 min (at most 128 atoms, 12 faces) on 16 vCPUs (AMD EPYC), summing to 33 min.", "r²SCAN relaxation in a fixed cell, 6 runs (cell with vacuum): from 46 s (112 atoms, 6 k-points, 6 steps) to 4.4 min (140 atoms, 4 k-points, 6 steps) on 16 vCPUs (Intel Xeon), summing to 10 min.", "r²SCAN single point, 10 runs: from 8 s (56 atoms, 36 k-points) to 2.1 min (140 atoms, 7 k-points, cell with vacuum) on 16 vCPUs (Intel Xeon), summing to 10 min.", "r²SCAN single point, 2 runs (28 atoms): 18 s (42 k-points) and 23 s (60 k-points) on 4 vCPUs (Intel Xeon).", "r²SCAN single point with band energies, 3 runs (cell with vacuum): from 1.9 min (140 atoms, 7 k-points, bands at 16 k-points) to 4.1 min (196 atoms, 6 k-points, bands at 12 k-points) on 16 vCPUs (Intel Xeon), summing to 9.0 min.", "r²SCAN single point with band energies, 2 runs (28 atoms, bands at 1 k-point): 13 s (24 k-points) and 15 s (32 k-points) on 4 vCPUs (Intel Xeon).", "HSE06 single point (28 atoms, 24 k-points): 14 s on 16 vCPUs (AMD EPYC).", "HSE06 single point, 3 runs (4 k-points, cell with vacuum): from 2.7 min (112 atoms) to 8.0 min (84 atoms) on 16 vCPUs, summing to 17 min.", "Together these used 21 vCPU-hours.", "These runs were for 3 cuts of its faces together."]}}